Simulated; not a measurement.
{"formula": "EuNiGe", "space_group": "P2_1/c", "property": "relaxed structure and formation energy", "method": {"name": "r²SCAN", "program": "dft", "known_error": "On alloys and other crystals with few anions or none in our tests, it missed measured formation enthalpies by 0.05 eV per atom and volumes by 1.5% on average. Its competing phases and elements may have used one too. Put on one zero, their energies agreed within 0.13 meV per atom in nine of ten, but about one magnetic run in fifty ended in another state."}, "notes": ["A learned potential took the relaxation's first steps, and DFT finished it. No distortion of lower symmetry was looked for, except any that an order of spins or orbitals brings, so the crystal may be unstable against one.", "The hull is built from a list of measured and predicted phases of these elements, in the same method. Most of those were relaxed by a learned potential and then loosely by DFT, which in a few left the potential's cell as it was.", "In our tests the cohesive energies of 22 transition metals missed by 0.4 eV per atom on average, and a compound carries its elements' errors in proportion.", "The states at the Fermi level are averaged over about 0.1 eV.", "r²SCAN puts Eu's filled 4f levels too high, which narrows the gap of a compound of divalent Eu or closes it, and its volume can be 5% too small. It also binds trivalent Eu too weakly, by about 0.6 eV for each Eu atom beyond its usual error, in our test against measurement.", "r²SCAN can choose the wrong magnetic order in a metal."], "values": {"formation_energy_eV_per_atom": -0.624, "energy_above_hull_meV_per_atom": 0, "cohesive_energy_eV_per_atom": 4.2, "band_gap_eV": 0.0, "states_at_fermi_level_per_eV_per_atom": 0.57, "unenhanced_sommerfeld_coefficient_mJ_per_K2_per_mol_of_atoms": 1.34, "density_g_per_cm3": 7.74, "volume_Å3_per_atom": 20.27, "magnetic_order": "ferromagnetic", "kind_of_order_is_decided_in_this_method": true, "net_moment_μB_per_formula_unit": 6.94, "dimensions_of_bonding": 3, "is_polar": false, "nearest_neighbours_Å": {"Ni–Ge": 2.29, "Eu–Ni": 2.85}, "neighbours": {"Eu": "4 Ni at 2.85 to 3.19 Å, 7 Ge at 3.18 to 3.63 Å and 6 Eu at 3.63 to 4.00 Å [2 more Ni at 3.66 to 3.67 Å]", "Ni": "3 Ge (1 at 2.29, 1 at 2.32 and 1 at 2.34 Å), 1 Ni at 2.54 Å and 4 Eu at 2.85 to 3.19 Å", "Ge": "3 Ni (1 at 2.29, 1 at 2.32 and 1 at 2.34 Å) and 6 Eu at 3.18 to 3.38 Å [1 more Eu at 3.63 Å]"}, "shortest_distances_of_other_pairs_Å": {"Ge–Ge": 3.45}, "lowest_mixture_of_other_formulas": [{"formula": "Eu4Ni4Ge3", "space_group": "Cmcm", "share_of_atoms": 0.5, "formation_energy_eV_per_atom": -0.532, "structure_is_by_analogy": true}, {"formula": "EuNi2Ge2", "space_group": "I4/mmm", "share_of_atoms": 0.379, "formation_energy_eV_per_atom": -0.598, "structure_is_from": "the Materials Project"}, {"formula": "Eu5Ge3", "space_group": "I4/mcm", "share_of_atoms": 0.121, "formation_energy_eV_per_atom": -0.739, "structure_is_from": "the Materials Project"}], "energy_above_that_mixture_meV_per_atom": -42}, "structure": {"cell": {"a": 6.101, "b": 6.156, "c": 7.513, "beta": 120.46}, "sites": [["Eu", "4e", 0.1975, 0.1394, 0.394], ["Ni", "4e", 0.3868, 0.5952, 0.3262], ["Ge", "4e", 0.2752, 0.6455, 0.5765]], "relaxed_in": "r²SCAN", "before_relaxation": {"source": "a calculated one from the Materials Project", "space_group": "P2_1/c", "cell": {"a": 6.118, "b": 6.174, "c": 7.528, "beta": 120.62}, "sites": [["Eu", "4e", 0.1976, 0.1394, 0.3943], ["Ni", "4e", 0.3864, 0.5959, 0.3267], ["Ge", "4e", 0.2761, 0.6448, 0.577]]}}, "notes_on_the_results": {"notes": ["The formation energy is relative to distorted bcc Eu (antiferromagnetic in r²SCAN), ferromagnetic fcc Ni and diamond Ge.", "Another structure of this formula, one built by analogy with a form of EuPtGe, in space group P2_13, lies 3 meV per atom above the crystal, which counts as a tie, and its volume is about 2% larger.", "The relaxed crystal is itself among the listed phases, one from the Materials Project, and the Materials Project or the COD lists a sample in its space group."]}, "run_times": {"relaxation_and_ground_state": ["r²SCAN single point (12 atoms, 36 k-points, spin-polarised): 24 s on 4 vCPUs (AMD EPYC).", "r²SCAN single point, 18 runs (spin-polarised): from 16 s (12 atoms, 192 k-points, light settings) to 72 s (24 atoms, 100 k-points, light settings) on 16 vCPUs (AMD EPYC), summing to 11 min.", "r²SCAN relaxation (12 atoms, 160 k-points, spin-polarised, 5 steps): 50 s on 16 vCPUs (AMD EPYC).", "r²SCAN single point with band energies (12 atoms, 392 k-points, bands at 272 k-points, spin-polarised): 71 s on 16 vCPUs (AMD EPYC).", "Together these used 3.5 vCPU-hours."]}}